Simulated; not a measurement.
{"formula": "K2Co(NO2)2Cl2", "space_group": "P-1", "property": "band gap", "method": {"name": "HSE06, without phonons or spin–orbit coupling", "program": "dft", "known_error": "In our tests on 44 magnetic insulators of 3d metals, HSE06 missed the measured gap, mostly an edge of absorption, by 0.7 eV on average, and was usually too wide."}, "notes": ["Whether the gap is direct is judged in the zone of the magnetic cell, which is twice as large as the crystal's primitive cell and folds its bands.", "Excitations within a partly filled d shell can absorb light far below this gap.", "The remaining notes are on the crystal's structure and ground state.", "r²SCAN+U can choose the wrong magnetic order, or give one to a crystal that really has none."], "caution": "The crystal's structure or ground state is in some doubt; see the notes after the results.", "values": {"band_gap_eV": 3.48, "gap_type": "indirect", "least_direct_gap_eV": 3.59, "sizes_of_the_largest_moments_within_atomic_spheres_μB": {"Co": 2.62}}, "structure": {"cell": {"a": 4.124, "b": 7.25, "c": 8.18, "alpha": 59.51, "beta": 82.29, "gamma": 76.44}, "sites": [["K", "2i", 0.3857, 0.298, 0.3933], ["Co", "1a", 0, 0, 0], ["N", "2i", 0.3042, 0.2456, 0.8464], ["Cl", "2i", -0.0195, 0.9558, 0.7288], ["O", "2i", 0.1954, 0.4074, 0.6949], ["O", "2i", 0.5703, 0.2514, 0.9013]], "relaxed_in": "r²SCAN+U (U = 2.3 eV on Co)", "starting_structure": "a calculated one from the Alexandria database"}, "ground_state": {"method": "r²SCAN+U", "program": "dft", "energy_above_hull_meV_per_atom": 134, "band_gap_eV": 2.18, "magnetic_order": "antiferromagnetic"}, "notes_on_the_results": {"notes": ["The remaining notes are on the crystal's structure and ground state.", "The crystal's relaxation moved far from the starting structure."]}, "run_times": {"this_property": ["HSE06 single point with band energies (22 atoms, 20 k-points, bands at 8 k-points, spin-polarised): 1.7 min on 16 vCPUs (Intel Xeon)."]}}